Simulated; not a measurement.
{"formula": "Sr2TaN3", "space_group": "C2/c", "property": "point defect", "of": {"defect": "W on Ta's site"}, "method": {"name": "DD-RSH-CAM supercell at one k-point, with the atoms held where r²SCAN left them after a search in PBEsol, and corrected for its size", "program": "VASP 6.6.1, with our DFT code for the band gap and the permittivities, and pydefect 0.10.1 for the correction", "known_error": "Seventeen donors' levels were 0.19 eV from measured ones on average, but the six deeper than 0.1 eV were 0.4 off and the worst 1.7."}, "notes": ["Charges from +1 to −1 were calculated, in a supercell of 72 atoms whose images lie 10.6 Å apart. There, at one mean-value k-point, away from Γ, VASP relaxed twelve defect structures with PBEsol, and then, with r²SCAN, the best at each charge that the defect held. A relaxation stops, often at its first step in the second functional, once it is predicted to gain under 4 meV more in the first or 8 meV in the second, and that gain is counted. One that runs out of steps may have up to 50 meV left. The size correction (after Kumagai and Oba) uses a static permittivity of 12.4 to 15.8 by axis.", "Where W has a partly filled d or f shell, its levels are less sure, since its structures and spins come from semilocal functionals, and a hybrid too can misplace such a shell.", "Only the nearest neighbours are listed, so longer bonds may be left out.", "The remaining notes are on the crystal's structure and ground state.", "The gap in r²SCAN is typically 20 to 30% too narrow, by our tests."], "caution": "Some of these results are doubtful; see the notes after them.", "structure": {"cell": {"a": 6.014, "b": 11.276, "c": 12.593, "beta": 92.23}, "sites": [["Sr", "8f", 0.2309, 0.116, 0.4234], ["Sr", "8f", 0.2445, 0.2013, 0.8594], ["Ta", "8f", 0.2347, 0.4982, 0.3364], ["N", "4e", 0, 0.5822, 0.25], ["N", "4e", 0, 0.9999, 0.25], ["N", "8f", 0.1714, 0.3373, 0.3745], ["N", "8f", 0.2117, 0.0934, 0.0411]], "relaxed_in": "r²SCAN", "starting_structure": "a measured one from the Crystallography Open Database"}, "values": {"host_band_gap_eV": 4.0, "stable_charges": [1, 0, -1], "transition_levels": [{"charges": "+1/0", "above_valence_band_eV": 3.15, "below_conduction_band_eV": 0.85}, {"charges": "0/-1", "above_valence_band_eV": 3.5, "below_conduction_band_eV": 0.5}]}, "ground_state": {"method": "r²SCAN", "program": "our DFT code", "energy_above_hull_meV_per_atom": 0, "magnetic_order": "none"}, "notes_on_the_results": {"notes": ["VASP then ran DD-RSH-CAM on four of the defect's structures and on the perfect cell, with the atoms held. Those are the states that were stable in r²SCAN or might become so, with any other spin that lay lowest in PBEsol but that neither of the two could hold, and the hybrid hasn't tested any other charge. The valence-band top is the perfect cell's highest level, moved by r²SCAN's step from its k-point to the true top, and the gap of 4.0 eV is DD-RSH-CAM's by our DFT code. These values leave out spin–orbit coupling, which hardly changes the ground state's gap. DD-RSH-CAM's share of exact exchange falls from 100% at short range to 19% at long range, which is the inverse of the crystal's electronic permittivity, and is half way between at 0.4 Å. Where a band edge is made of d levels whose shell isn't full, DD-RSH-CAM's gap can be far too wide: by 1 to 3 eV in the monoxides from MnO to NiO (Liu et al., 2020, J. Phys.: Condens. Matter 32, 015502). In our tests it is 0.7 eV too wide in TiO₂, whose shell is empty, and in LiCoO₂, whose cobalt has no moment, it is 6.5 eV where HSE06 gives 4.2.", "As the Fermi level rises through the gap, the defect's charge goes from +1 to 0, then −1. (+1/0) lies 3.15 eV above the valence-band top and 0.85 eV below the conduction-band bottom. (0/−1) lies 3.50 eV above the valence-band top and 0.50 eV below the conduction-band bottom.", "Counting from the valence-band top, the study from r²SCAN's energies, in HSE06's gap of 3.5 eV, has (+1/0) at 2.60 eV; (0/−1) unsettled at 3.23 eV. That puts (+1/0) 0.91 eV below HSE06's conduction-band bottom. That study's energy at a charge of 0 isn't plain r²SCAN's, whose self-interaction tends to spread a carrier. The trapped electron's energy is taken from its orbital, as calculated in the same structure without that carrier.", "At a charge of +1, it has 4 N at 1.83 to 1.92 Å, where Ta had 4 N at 1.90 to 1.99 Å. At a charge of 0, with one unpaired electron and 61% of the atoms' spin on one W, it has 4 N at 1.85 to 1.99 Å, where Ta had 4 N at 1.90 to 1.99 Å. At a charge of −1, it has 4 N at 1.85 to 2.08 Å, where Ta had 4 N at 1.90 to 1.99 Å.", "With self-interaction taken out, the study in r²SCAN traps an electron 0.91 eV from the conduction-band bottom, at a charge of 0. Methods can differ by half an eV or more on such a carrier, even on one structure.", "In the study in r²SCAN, the last electron at a charge of −1 is bound hardly more deeply, if at all, than one that traps itself in the perfect crystal, which gains perhaps 0.22 eV with its self-interaction avoided. So it may belong or pass to the host, and that charge may not be stable.", "The remaining notes are on the crystal's structure and ground state.", "An estimate puts this formula's other structure higher. It rests on a stored DFT result in our DFT code's r²SCAN+rVV10, shifted by a fit to the scale of our DFT code's r²SCAN. Only the shift depends on a structure that a learned potential relaxed."]}, "run_times": {"this_property": ["Our DFT code, r²SCAN DFPT permittivity and Born charges with their ground state (24 atoms, 40 k-points, further k-points of its own for the field's response): 41 s on 16 vCPUs (AMD EPYC).", "Our DFT code, RPA@r²SCAN dielectric matrix at one q-point with its ground state (24 atoms, 3 k-points, 1,780 empty bands, 150 eV screening cutoff): 91 s on 16 vCPUs (AMD EPYC).", "Our DFT code, DD-RSH-CAM single point (24 atoms, 24 k-points): 3.4 min on 16 vCPUs (AMD EPYC).", "Our DFT code, DD-RSH-CAM's screened stand-in single point with band energies (24 atoms, 24 k-points, bands at 6 k-points): 5.0 min on 16 vCPUs (AMD EPYC).", "Our DFT code, r²SCAN single point (24 atoms, 24 k-points): 18 s on 4 vCPUs (AMD EPYC).", "Our DFT code, HSE06 single point with band energies (24 atoms, 24 k-points, bands at 6 k-points): 3.8 min on 16 vCPUs (AMD EPYC).", "Our DFT code, r²SCAN single point with band energies (24 atoms, 50 k-points, bands at 4 k-points): 10 s on 16 vCPUs (AMD EPYC).", "Our DFT code, r²SCAN DFPT Γ-point phonons, permittivity and Born charges with their ground state (24 atoms, 40 k-points, further k-points of its own for the field's response): 67 s on 16 vCPUs (AMD EPYC).", "pydefect, finite-size charge corrections, 20 runs: 2 to 5 s each on 4 vCPUs, summing to 59 s.", "Its runs, timed or not, include those on the perfect crystal, and the semilocal search for the defect's structures."]}}